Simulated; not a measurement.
{"formula": "AgMg(SO4)2", "space_group": "P2_1/c", "property": "magnetic ordering temperature, exchange couplings and magnons", "method": {"name": "r²SCAN fit to collinear orders' energies, with a classical Monte Carlo", "program": "The DFT code and UppASD 6.0.2", "known_error": "Our tests had too few crystals with such spins to give its error."}, "notes": ["These values belong to the calculated collinear order, which may well not be the real one, and another order would have others.", "The couplings are from the energies of collinear orders, with the relaxed crystal held. 17 runs were made, in cells of up to 48 atoms. The k-meshes have 32 to 72 points.", "The Curie–Weiss temperature is much rougher than an ordering temperature, and can have the wrong sign where couplings compete.", "A coupling's neighbours are the number of such pairs that an atom of its first site has, on average.", "With the same couplings, quantum spins S would have mean-field and Curie–Weiss temperatures (S + 1)/S times as large as these classical ones.", "The remaining notes are on the crystal's structure and ground state.", "r²SCAN can choose the wrong magnetic order, or give one to a crystal that really has none."], "caution": "Some of these results are doubtful; see the notes after them.", "values": {"neel_temperature_K": 31, "mean_field_temperature_K": 74, "curie_weiss_temperature_K": -74, "model_keeps_the_order": true, "magnon_bandwidth_meV": 38, "fastest_magnon_speed_km_per_s": 25, "mean_spins_with_what_they_induce_μB": {"Ag": 1.0}, "chief_couplings": [{"pair": "Ag–Ag", "distance_Å": 5.97, "neighbours": 4, "spins": "opposed", "J_meV": -4.8}]}, "structure": {"cell": {"a": 4.978, "b": 8.581, "c": 8.29, "beta": 122.02}, "sites": [["Ag", "2a", 0, 0, 0], ["Mg", "2d", 0.5, 0, 0.5], ["S", "4e", 0.1989, 0.1798, 0.7288], ["O", "4e", 0.1193, 0.6387, 0.927], ["O", "4e", 0.2154, 0.1447, 0.2542], ["O", "4e", 0.2778, 0.1168, 0.9145], ["O", "4e", 0.4399, 0.1298, 0.6895]], "relaxed_in": "r²SCAN", "starting_structure": "a guess, made by putting other elements into another crystal's structure, and relaxing or resizing it with learned potentials"}, "ground_state": {"method": "r²SCAN", "program": "dft", "energy_above_hull_meV_per_atom": 0, "magnetic_order": "antiferromagnetic"}, "notes_on_the_results": {"notes": ["They are fitted to E = −Σ J e·e over pairs of unit vectors, so a positive J favours parallel spins. There are 6 couplings, out to 8.6 Å, which take in those of longer bonds. Of the couplings, 5 are too small to tell from none, and taken as none. The fit misses the energies by 0.32 meV per spin, where those energies span 19 meV per spin. So large a misfit could hide weak couplings that matter, so the results are rough. Divalent silver is like divalent copper, for which KCuF₃ came out over four times too warm, and it has hardly been tested here.", "All of one atom's couplings add up to: Ag +19.2 meV. In such a sum each counts as positive where it favours this order. In the model, parallel spins lie 19 meV per spin above this order, with the structure held.", "In the model this order is stable against every small turn, so no spiral, canting or other order lies lower.", "In one direction its order has next to no stiffness, since its layers or chains are hardly coupled or since couplings cancel, and a lone layer or chain of such spins never quite orders. So the Monte Carlo's figure is only an estimate: the temperature at which the order spreads across the finite sample that was simulated, or across one of its layers. Whether and where the real crystal orders would depend on its anisotropy and on quantum fluctuations, which are left out.", "The magnons are from linear spin-wave theory without anisotropy. The long waves' speed in the slowest direction couldn't be settled.", "The remaining notes are on the crystal's structure and ground state.", "Without a U, the gap in r²SCAN of a compound with moments on an open d shell can be several times too narrow."]}, "run_times": {"this_property": ["r²SCAN single point, 17 runs (spin-polarised): from 14 s (24 atoms, 72 k-points) to 64 s (48 atoms, 36 k-points) on 16 vCPUs, summing to 7.0 min.", "UppASD, classical Heisenberg Monte Carlo temperature scan with the model's ground state and spin waves (2 spins and 4 couplings per cell, supercells of some thousands of spins): 22 s on 16 vCPUs (Intel Xeon).", "Together these used 2.0 vCPU-hours."]}}